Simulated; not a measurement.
{"formula": "Ga4Se3S", "space_group": "P6_3mc", "property": "electronic permittivity and Born charges", "method": {"name": "HSE06 perturbation theory, with the ions held, on the structure from r²SCAN+rVV10", "program": "dft", "known_error": "In our tests of HSE06 on 19 crystals without moments, the electronic permittivity was typically 2% from the measured one, and at worst 35% too low."}, "notes": ["Those differ slightly, which adds to the error of any difference between the runs, and can by itself fail a check.", "The indices and the reflectance, at normal incidence, hold well below the gap and above the vibrations, and the polarisability is by Clausius and Mossotti's relation. A single permittivity is a mean over directions, and the single index and the reflectance follow from the mean electronic permittivity. The principal indices are listed lowest first, and the birefringence is their spread.", "Tensors have x along a and y in the plane of a and b, and a Born tensor is that of the atom at its site's listed position, with a row for each direction of the field. An element's sites are numbered in the structure's order.", "The structure's stability wasn't tested in HSE06.", "The remaining notes are on the crystal's structure and ground state.", "The gap in r²SCAN+rVV10 is typically 20 to 30% too narrow, by our tests."], "caution": "Some of these results are doubtful; see the notes after them.", "structure": {"cell": {"a": 3.712, "c": 31.907}, "sites": [["Ga", "2a", 0, 0, 0], ["Ga", "2a", 0, 0, 0.0763], ["Ga", "2b", "1/3", "2/3", 0.2467], ["Ga", "2b", "1/3", "2/3", 0.3228], ["Se", "2a", 0, 0, 0.2098], ["Se", "2a", 0, 0, 0.3597], ["Se", "2b", "1/3", "2/3", 0.9632], ["S", "2b", "1/3", "2/3", 0.108]], "relaxed_in": "r²SCAN+rVV10", "starting_structure": "a calculated one, made by putting other elements into a structure from the Materials Project or the Crystallography Open Database and relaxing it with the learned potential PET-OMat"}, "values": {"electronic_permittivity": 6.38, "refractive_index": 2.53, "principal_refractive_indices": [2.296, 2.634, 2.634], "birefringence": 0.338, "reflectance_below_the_gap": 0.187, "electronic_polarisability_Å3_per_formula_unit": 29.2, "electronic_permittivity_tensor": [[6.94, 0, 0], [0, 6.94, 0], [0, 0, 5.27]], "born_charges_e": [{"site": "Ga1", "mean": 1.77, "tensor": [[2.23, 0, 0], [0, 2.23, 0], [0, 0, 0.83]]}, {"site": "Ga2", "mean": 1.97, "tensor": [[2.38, 0, 0], [0, 2.38, 0], [0, 0, 1.15]]}, {"site": "Ga3", "mean": 1.77, "tensor": [[2.21, 0, 0], [0, 2.21, 0], [0, 0, 0.88]]}, {"site": "Ga4", "mean": 1.78, "tensor": [[2.23, 0, 0], [0, 2.23, 0], [0, 0, 0.86]]}, {"site": "Se1", "mean": -1.76, "tensor": [[-2.2, 0, 0], [0, -2.2, 0], [0, 0, -0.86]]}, {"site": "Se2", "mean": -1.77, "tensor": [[-2.22, 0, 0], [0, -2.22, 0], [0, 0, -0.87]]}, {"site": "Se3", "mean": -1.76, "tensor": [[-2.21, 0, 0], [0, -2.21, 0], [0, 0, -0.86]]}, {"site": "S", "mean": -1.99, "tensor": [[-2.41, 0, 0], [0, -2.41, 0], [0, 0, -1.13]]}]}, "measured": ["Measured on Ga4Se3S (alloy, P-6m2): refractive index 2.78 (in the basal plane, 300 K, near-normal reflectance)."], "ground_state": {"method": "r²SCAN+rVV10", "program": "dft", "energy_above_hull_meV_per_atom": 8, "magnetic_order": "none"}, "notes_on_the_results": {"notes": ["The field's k-mesh was a little too coarse. So HSE06's response is corrected by two thirds of the change that r²SCAN shows from that mesh to a converged one, since HSE06's electronic permittivity changed by about that share in our tests. Uncorrected, the mean electronic permittivity is 6.25."]}, "run_times": {"this_property": ["HSE06 single point (16 atoms, 25 k-points): 17 s on 16 vCPUs (AMD EPYC).", "HSE06 DFPT permittivity and Born charges with their ground state (16 atoms, 25 k-points): 6.0 min on 32 vCPUs (Intel Xeon).", "r²SCAN DFPT permittivity and Born charges with their ground state (16 atoms, 25 k-points): 2.1 min on 16 vCPUs (Intel Xeon).", "r²SCAN DFPT permittivity and Born charges with their ground state (16 atoms, 64 k-points, 200-point k-mesh for the density and further k-points of its own for the field's response): 1.8 min on 4 vCPUs (AMD EPYC 9R45).", "Together these used 4.0 vCPU-hours."]}}